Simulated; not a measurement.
{"series": "Responses to fields and strains: AlN with 8 X on cation sites and 8 Hf on cation sites, in a cell of 48 formula units, stress-free", "what_changes": "the element X", "about": "These values are gathered from the members' own records, and the series may have further members that aren't given here. A pair of members is compared in the methods that have both. The methods disagree on it if two put it in opposite orders, each by more than any stated margin, and it's otherwise too close to tell if one is within that margin. Signs are counted likewise. A percentage is null where the mean size is within the margin. Agreement between methods doesn't show that they're right.", "quantities": [{"quantity": "the wurtzite phase's static permittivity along c", "methods_and_checks": ["DFT, for one domain at 0 K, from structures that the learned potential PET-MAD proposed. Each functional has its own relaxations. Against measurements, the static permittivity of stress-free cells in r²SCAN+rVV10 had errors of −35 to +15% (9 values) in AlN and its alloys."], "members": [{"member": "Mg", "r²SCAN+rVV10": 11.94, "r²SCAN": 11.89, "PBEsol": 12.79, "LDA": 12.61, "HSE06": 12.02}, {"member": "Ca", "r²SCAN+rVV10": 12.53, "r²SCAN": 12.86, "PBEsol": 13.26, "LDA": 12.88, "HSE06": 13.32}, {"member": "Zn", "r²SCAN+rVV10": 12.92, "r²SCAN": 12.98, "PBEsol": 13.92, "LDA": 13.6, "HSE06": 12.92}, {"member": "Be", "r²SCAN+rVV10": 14.96, "r²SCAN": 14.54, "PBEsol": 16.04, "LDA": 15.58, "HSE06": 14.44}, {"member": "Sr", "note": "No value in r²SCAN+rVV10. It had 1 of its 24 columns turn over."}], "agreement": {"margin": 0.05, "all methods": {"on_each_member's_sign": {"agree": 4, "disagree": 0}, "on_each_pair's_order": {"agree": 5, "disagree": 1}}, "r²SCAN against r²SCAN+rVV10": {"on_each_member's_sign": {"agree": 4, "disagree": 0}, "on_each_pair's_order": {"agree": 6, "disagree": 0}, "mean_difference": -0.02, "mean_absolute_difference_as_percent_of_the_mean_size": 1.6, "mean_absolute_difference_in_changes_between_members_as_percent_of_their_mean_size": 25.0}, "PBEsol against r²SCAN+rVV10": {"on_each_member's_sign": {"agree": 4, "disagree": 0}, "on_each_pair's_order": {"agree": 6, "disagree": 0}, "mean_difference": 0.915, "mean_absolute_difference_as_percent_of_the_mean_size": 7.0, "mean_absolute_difference_in_changes_between_members_as_percent_of_their_mean_size": 12.7}, "LDA against r²SCAN+rVV10": {"on_each_member's_sign": {"agree": 4, "disagree": 0}, "on_each_pair's_order": {"agree": 6, "disagree": 0}, "mean_difference": 0.58, "mean_absolute_difference_as_percent_of_the_mean_size": 4.4, "mean_absolute_difference_in_changes_between_members_as_percent_of_their_mean_size": 11.0}, "HSE06 against r²SCAN+rVV10": {"on_each_member's_sign": {"agree": 4, "disagree": 0}, "on_each_pair's_order": {"agree": 5, "disagree": 1}, "mean_difference": 0.0875, "mean_absolute_difference_as_percent_of_the_mean_size": 2.7, "mean_absolute_difference_in_changes_between_members_as_percent_of_their_mean_size": 42.4}}}, {"quantity": "the wurtzite phase's e33, in C/m²", "methods_and_checks": ["DFT, for one domain at 0 K, from structures that the learned potential PET-MAD proposed. Each functional has its own relaxations. Against measurements, the constants e of stress-free cells in r²SCAN+rVV10 had errors of −13 to +24% (14 values) in AlN and its alloys."], "members": [{"member": "Mg", "r²SCAN+rVV10": 2.37, "r²SCAN": 2.27, "PBEsol": 2.45, "LDA": 2.58, "HSE06": 2.39}, {"member": "Ca", "r²SCAN+rVV10": 1.74, "r²SCAN": 1.61, "PBEsol": 1.85, "LDA": 1.99, "HSE06": 1.58}, {"member": "Zn", "r²SCAN+rVV10": 2.11, "r²SCAN": 2.03, "PBEsol": 2.22, "LDA": 2.32, "HSE06": 2.11}, {"member": "Be", "r²SCAN+rVV10": 2.44, "r²SCAN": 2.42, "PBEsol": 2.58, "LDA": 2.64, "HSE06": 2.52}, {"member": "Sr", "note": "No value in r²SCAN+rVV10. It had 1 of its 24 columns turn over."}], "agreement": {"margin": 0.015, "all methods": {"on_each_member's_sign": {"agree": 4, "disagree": 0}, "on_each_pair's_order": {"agree": 6, "disagree": 0}}, "r²SCAN against r²SCAN+rVV10": {"on_each_member's_sign": {"agree": 4, "disagree": 0}, "on_each_pair's_order": {"agree": 6, "disagree": 0}, "mean_difference": -0.0825, "mean_absolute_difference_as_percent_of_the_mean_size": 3.8, "mean_absolute_difference_in_changes_between_members_as_percent_of_their_mean_size": 14.8}, "PBEsol against r²SCAN+rVV10": {"on_each_member's_sign": {"agree": 4, "disagree": 0}, "on_each_pair's_order": {"agree": 6, "disagree": 0}, "mean_difference": 0.11, "mean_absolute_difference_as_percent_of_the_mean_size": 5.1, "mean_absolute_difference_in_changes_between_members_as_percent_of_their_mean_size": 7.6}, "LDA against r²SCAN+rVV10": {"on_each_member's_sign": {"agree": 4, "disagree": 0}, "on_each_pair's_order": {"agree": 6, "disagree": 0}, "mean_difference": 0.218, "mean_absolute_difference_as_percent_of_the_mean_size": 10.0, "mean_absolute_difference_in_changes_between_members_as_percent_of_their_mean_size": 6.4}, "HSE06 against r²SCAN+rVV10": {"on_each_member's_sign": {"agree": 4, "disagree": 0}, "on_each_pair's_order": {"agree": 6, "disagree": 0}, "mean_difference": -0.015, "mean_absolute_difference_as_percent_of_the_mean_size": 3.0, "mean_absolute_difference_in_changes_between_members_as_percent_of_their_mean_size": 31.4}}}, {"quantity": "the wurtzite phase's d33 with its plane clamped, in pm/V", "methods_and_checks": ["DFT, for one domain at 0 K, from structures that the learned potential PET-MAD proposed. Each functional has its own relaxations. Against measurements, the constants d of stress-free cells in r²SCAN+rVV10 had errors of −22 to +28% (9 values) in AlN and its alloys."], "members": [{"member": "Mg", "r²SCAN+rVV10": 10.22, "r²SCAN": 9.74, "PBEsol": 11.72, "LDA": 11.94, "HSE06": 10.52}, {"member": "Ca", "r²SCAN+rVV10": 7.77, "r²SCAN": 7.18, "PBEsol": 9.03, "LDA": 9.39, "HSE06": 7.22}, {"member": "Zn", "r²SCAN+rVV10": 7.95, "r²SCAN": 7.64, "PBEsol": 9.11, "LDA": 9.07, "HSE06": 8.14}, {"member": "Be", "r²SCAN+rVV10": 9.06, "r²SCAN": 9.06, "PBEsol": 10.43, "LDA": 10.18, "HSE06": 9.51}, {"member": "Sr", "note": "No value in r²SCAN+rVV10. It had 1 of its 24 columns turn over."}], "agreement": {"margin": 0.05, "all methods": {"on_each_member's_sign": {"agree": 4, "disagree": 0}, "on_each_pair's_order": {"agree": 5, "disagree": 1}}, "r²SCAN against r²SCAN+rVV10": {"on_each_member's_sign": {"agree": 4, "disagree": 0}, "on_each_pair's_order": {"agree": 6, "disagree": 0}, "mean_difference": -0.345, "mean_absolute_difference_as_percent_of_the_mean_size": 3.9, "mean_absolute_difference_in_changes_between_members_as_percent_of_their_mean_size": 22.9}, "PBEsol against r²SCAN+rVV10": {"on_each_member's_sign": {"agree": 4, "disagree": 0}, "on_each_pair's_order": {"agree": 6, "disagree": 0}, "mean_difference": 1.32, "mean_absolute_difference_as_percent_of_the_mean_size": 15.1, "mean_absolute_difference_in_changes_between_members_as_percent_of_their_mean_size": 13.4}, "LDA against r²SCAN+rVV10": {"on_each_member's_sign": {"agree": 4, "disagree": 0}, "on_each_pair's_order": {"agree": 5, "disagree": 1}, "mean_difference": 1.39, "mean_absolute_difference_as_percent_of_the_mean_size": 15.9, "mean_absolute_difference_in_changes_between_members_as_percent_of_their_mean_size": 27.2}, "HSE06 against r²SCAN+rVV10": {"on_each_member's_sign": {"agree": 4, "disagree": 0}, "on_each_pair's_order": {"agree": 6, "disagree": 0}, "mean_difference": 0.0975, "mean_absolute_difference_as_percent_of_the_mean_size": 4.3, "mean_absolute_difference_in_changes_between_members_as_percent_of_their_mean_size": 36.8}}}, {"quantity": "the wurtzite phase's thickness coupling kt², in %", "methods_and_checks": ["DFT, for one domain at 0 K, from structures that the learned potential PET-MAD proposed. Each functional has its own relaxations. Against measurements, the coupling of stress-free cells in r²SCAN+rVV10 had errors of −4 to +94% (7 values) in AlN and its alloys."], "members": [{"member": "Mg", "r²SCAN+rVV10": 18.6, "r²SCAN": 17.4, "PBEsol": 20.2, "LDA": 21.6, "HSE06": 19.1}, {"member": "Ca", "r²SCAN+rVV10": 10.9, "r²SCAN": 9.2, "PBEsol": 12.5, "LDA": 14.1, "HSE06": 8.8}, {"member": "Zn", "r²SCAN+rVV10": 12.8, "r²SCAN": 11.9, "PBEsol": 14.1, "LDA": 14.9, "HSE06": 13.1}, {"member": "Be", "r²SCAN+rVV10": 14.3, "r²SCAN": 14.6, "PBEsol": 15.9, "LDA": 16.3, "HSE06": 15.8}, {"member": "Sr", "note": "No value in r²SCAN+rVV10. It had 1 of its 24 columns turn over."}], "agreement": {"margin": 0.15, "all methods": {"on_each_member's_sign": {"agree": 4, "disagree": 0}, "on_each_pair's_order": {"agree": 6, "disagree": 0}}, "r²SCAN against r²SCAN+rVV10": {"on_each_member's_sign": {"agree": 4, "disagree": 0}, "on_each_pair's_order": {"agree": 6, "disagree": 0}, "mean_difference": -0.875, "mean_absolute_difference_as_percent_of_the_mean_size": 7.2, "mean_absolute_difference_in_changes_between_members_as_percent_of_their_mean_size": 25.6}, "PBEsol against r²SCAN+rVV10": {"on_each_member's_sign": {"agree": 4, "disagree": 0}, "on_each_pair's_order": {"agree": 6, "disagree": 0}, "mean_difference": 1.52, "mean_absolute_difference_as_percent_of_the_mean_size": 10.8, "mean_absolute_difference_in_changes_between_members_as_percent_of_their_mean_size": 3.7}, "LDA against r²SCAN+rVV10": {"on_each_member's_sign": {"agree": 4, "disagree": 0}, "on_each_pair's_order": {"agree": 6, "disagree": 0}, "mean_difference": 2.57, "mean_absolute_difference_as_percent_of_the_mean_size": 18.2, "mean_absolute_difference_in_changes_between_members_as_percent_of_their_mean_size": 18.3}, "HSE06 against r²SCAN+rVV10": {"on_each_member's_sign": {"agree": 4, "disagree": 0}, "on_each_pair's_order": {"agree": 6, "disagree": 0}, "mean_difference": 0.05, "mean_absolute_difference_as_percent_of_the_mean_size": 7.8, "mean_absolute_difference_in_changes_between_members_as_percent_of_their_mean_size": 44.7}}}, {"quantity": "the wurtzite phase's C33, in GPa", "methods_and_checks": ["DFT, for one domain at 0 K, from structures that the learned potential PET-MAD proposed. Each functional has its own relaxations. Against measurements, the stiffness of stress-free cells in r²SCAN+rVV10 had errors of −16 to +14% (19 values) in AlN and its alloys."], "members": [{"member": "Mg", "r²SCAN+rVV10": 232.0, "r²SCAN": 234.0, "PBEsol": 209.0, "LDA": 216.0, "HSE06": 228.0}, {"member": "Ca", "r²SCAN+rVV10": 224.0, "r²SCAN": 224.0, "PBEsol": 205.0, "LDA": 212.0, "HSE06": 219.0}, {"member": "Zn", "r²SCAN+rVV10": 266.0, "r²SCAN": 265.0, "PBEsol": 243.0, "LDA": 256.0, "HSE06": 259.0}, {"member": "Be", "r²SCAN+rVV10": 269.0, "r²SCAN": 268.0, "PBEsol": 247.0, "LDA": 259.0, "HSE06": 266.0}, {"member": "Sr", "note": "No value in r²SCAN+rVV10. It had 1 of its 24 columns turn over."}], "agreement": {"margin": 1.5, "all methods": {"on_each_member's_sign": {"agree": 4, "disagree": 0}, "on_each_pair's_order": {"agree": 6, "disagree": 0}}, "r²SCAN against r²SCAN+rVV10": {"on_each_member's_sign": {"agree": 4, "disagree": 0}, "on_each_pair's_order": {"agree": 6, "disagree": 0}, "mean_difference": 0.0, "mean_absolute_difference_as_percent_of_the_mean_size": 0.4, "mean_absolute_difference_in_changes_between_members_as_percent_of_their_mean_size": 5.9}, "PBEsol against r²SCAN+rVV10": {"on_each_member's_sign": {"agree": 4, "disagree": 0}, "on_each_pair's_order": {"agree": 6, "disagree": 0}, "mean_difference": -21.8, "mean_absolute_difference_as_percent_of_the_mean_size": 8.8, "mean_absolute_difference_in_changes_between_members_as_percent_of_their_mean_size": 7.7}, "LDA against r²SCAN+rVV10": {"on_each_member's_sign": {"agree": 4, "disagree": 0}, "on_each_pair's_order": {"agree": 6, "disagree": 0}, "mean_difference": -12.0, "mean_absolute_difference_as_percent_of_the_mean_size": 4.8, "mean_absolute_difference_in_changes_between_members_as_percent_of_their_mean_size": 11.8}, "HSE06 against r²SCAN+rVV10": {"on_each_member's_sign": {"agree": 4, "disagree": 0}, "on_each_pair's_order": {"agree": 6, "disagree": 0}, "mean_difference": -4.75, "mean_absolute_difference_as_percent_of_the_mean_size": 1.9, "mean_absolute_difference_in_changes_between_members_as_percent_of_their_mean_size": 7.7}}}]}